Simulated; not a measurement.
{"formula": "LaCo2GaN", "space_group": "Cmcm", "property": "Bader charges", "method": {"name": "r²SCAN, with Bader's analysis of the density", "program": "our DFT code", "known_error": "In our tests on over 100 crystals, our DFT code's and VASP's mean charges of an element differed by 0.01 e in the median, and by about 0.3 e at most, in perchlorates, where our DFT code's match a calculation with all the electrons."}, "notes": ["A Bader charge is not an oxidation state: in a salt it's usually smaller, and in an alloy it also counts how the atoms share the space.", "Our own script averages the atoms' charges, and gives any maximum of the density on a bond between two like atoms of a non-metal or metalloid to those atoms.", "Electrons between the atoms, as in an electride, count as an atom's unless the density has a maximum there.", "The remaining notes are on the crystal's structure and ground state.", "r²SCAN can give a metal moments that are too large, or that the real one lacks, and can choose the wrong order.", "r²SCAN puts the magnetic metals Cr, Fe and Co too low in energy beside many of their compounds, so this crystal's energy above the hull may be too high."], "caution": "The crystal's structure or ground state is in some doubt; see the notes after the results.", "values": {"mean_charges_e": {"La": 1.65, "Co": 0.02, "Ga": -0.22, "N": -1.46}, "mean_basin_volumes_Å3": {"La": 19.3, "Co": 13.6, "Ga": 16.0, "N": 12.2}}, "structure": {"cell": {"a": 3.916, "b": 11.087, "c": 6.882}, "sites": [["La", "4c", 0, 0.4445, 0.25], ["Co", "8f", 0, 0.1587, 0.0616], ["Ga", "4c", 0, 0.7249, 0.25], ["N", "4a", 0, 0, 0]], "relaxed_in": "r²SCAN", "starting_structure": "a calculated one from the Alexandria database"}, "ground_state": {"method": "r²SCAN", "program": "our DFT code", "energy_above_hull_meV_per_atom": 137, "magnetic_order": "antiferromagnetic"}, "notes_on_the_results": {"notes": ["The remaining notes are on the crystal's structure and ground state.", "In its magnetic order, a distortion strains the crystal by up to 0.2% and shifts atoms by up to 0.02 Å, which is averaged out in the structure that is given."]}, "run_times": {"this_property": ["Our DFT code, r²SCAN single point with Bader charges (20 atoms, 300 k-points, spin-polarised): 89 s on 16 vCPUs (AMD EPYC)."]}}